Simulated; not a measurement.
{"formula": "InCrF4", "space_group": "C2/c", "property": "phonon spectrum", "method": {"name": "harmonic phonons by finite displacements in r²SCAN+U", "program": "The DFT code for the forces and phonopy 4.13 for the interpolation, with our own scripts for the force constants and sums", "known_error": "In our tests of r²SCAN on magnetic insulators, mostly with a U, the highest optical frequency at Γ, without any longitudinal shift, was typically 1% from the measured one and at worst 35% (17 crystals), and the entropy, which lacks the spins' part, up to 22% too low (4)."}, "notes": ["The force constants are from frozen waves at 6 distinct wavevectors, on a superlattice that is at least 10 Å across.", "The LO–TO splitting is from Born charges and ε∞ found by perturbation theory with PBEsol+U, on the crystal as relaxed in PBEsol+U, with a U of 2.8 eV on Cr, so the longitudinal modes and the highest frequency are less sure than the rest.", "The optical frequencies at Γ are without the shift of the longitudinal modes.", "The sums over the modes are given whether or not the crystal survives to each temperature, and leave out anharmonicity, thermal expansion and the spins' part.", "An instability between the calculated wavevectors could be missed, as could a weak one to a uniform strain.", "The Debye temperature is that of a Debye spectrum with the same mean frequency, and can lie far from the usual one, which rests on the sound waves.", "The dispersion's lines are in the reciprocal axes of the conventional cell, and run from Γ up to the wave that doubles the primitive cell. A point with * is interpolated, which is least sure for the lowest branches, and can make a real mode imaginary. At ζ = 0 the longitudinal modes have their shift for that direction.", "Wavevectors q are in the reciprocal axes of the conventional cell.", "The remaining notes are on the crystal's structure and ground state.", "In our tests on five chlorides and bromides, the gap in r²SCAN with a U was up to 1.5 eV too narrow. We have tested no fluoride, whose gap may be several eV too narrow.", "r²SCAN+U can choose the wrong magnetic order, or give one to a crystal that really has none."], "structure": {"cell": {"a": 13.374, "b": 5.002, "c": 5.362, "beta": 107.07}, "sites": [["In", "4e", 0, 0.2323, 0.25], ["Cr", "4c", 0.25, 0.25, 0], ["F", "8f", 0.1119, 0.3842, 0.9264], ["F", "8f", 0.2099, 0.05, 0.6774]], "relaxed_in": "r²SCAN+U (U = 1 eV on Cr)", "starting_structure": "a calculated one from the Alexandria database"}, "values": {"has_imaginary_modes": false, "highest_frequency_cm-1": 621, "optical_frequencies_at_gamma_cm-1": [24, 44, 74, 77, 85, 103, 103, 136, 150, 172, 173, 187, 192, 192, 207, 221, 252, 259, 270, 284, 289, 292, 302, 426, 431, 433, 488, 501, 504, 505, 509, 511, 602], "highest_longitudinal_frequency_at_gamma_cm-1": 612, "frequencies_at_zone_boundary_cm-1": {"q = (1, 0, 0)": [18, 37, 41, 52, 63, 75, 76, 85, 112, 119, 126, 154, 160, 173, 180, 186, 194, 195, 219, 256, 271, 272, 285, 289, 294, 304, 425, 434, 442, 494, 495, 501, 504, 505, 602, 621], "q = (1/2, 1/2, 1/2)": [23, 23, 54, 62, 84, 103, 103, 112, 130, 130, 138, 140, 157, 166, 177, 189, 209, 217, 219, 232, 236, 237, 286, 298, 301, 301, 442, 446, 448, 453, 502, 503, 509, 517, 578, 579], "q = (1/2, 1/2, 0)": [44, 52, 57, 60, 77, 88, 92, 94, 121, 122, 146, 147, 163, 168, 174, 191, 195, 214, 228, 232, 269, 275, 288, 298, 343, 344, 363, 379, 441, 445, 508, 509, 514, 514, 606, 611], "q = (1, 0, 1/2)": [48, 48, 62, 62, 76, 76, 97, 97, 128, 128, 148, 148, 156, 156, 182, 182, 209, 209, 233, 233, 268, 268, 283, 283, 352, 352, 360, 360, 445, 445, 513, 513, 515, 515, 610, 610], "q = (0, 0, 1/2)": [48, 48, 58, 58, 80, 80, 105, 105, 130, 130, 143, 143, 160, 160, 172, 172, 223, 223, 235, 235, 268, 268, 279, 279, 349, 349, 364, 364, 442, 442, 511, 511, 516, 516, 611, 611]}, "dispersion_cm-1": {"(ζ, 0, 0)": {"ζ = 0": [0, 0, 0, 26, 44, 74, 77, 85, 103, 136, 146, 150, 171, 173, 187, 192, 193, 207, 221, 252, 259, 271, 284, 289, 294, 302, 426, 431, 436, 488, 501, 504, 505, 511, 602, 612], "ζ = 1/2*": [15, 30, 31, 44, 52, 70, 76, 84, 102, 131, 139, 152, 165, 174, 183, 188, 195, 200, 220, 253, 266, 271, 286, 287, 294, 303, 425, 435, 436, 492, 501, 503, 504, 506, 602, 617], "ζ = 1": [18, 37, 41, 52, 63, 75, 76, 85, 112, 119, 126, 154, 160, 173, 180, 186, 194, 195, 219, 256, 271, 272, 285, 289, 294, 304, 425, 434, 442, 494, 495, 501, 504, 505, 602, 621]}, "(0, ζ, 0)": {"ζ = 0": [0, 0, 0, 24, 44, 77, 85, 103, 103, 103, 136, 150, 171, 173, 187, 192, 192, 207, 227, 259, 270, 275, 284, 292, 298, 302, 426, 431, 433, 488, 501, 504, 508, 509, 580, 602], "ζ = 1/2*": [44, 52, 59, 66, 68, 85, 91, 101, 118, 124, 142, 152, 160, 167, 176, 193, 193, 215, 228, 233, 269, 275, 286, 299, 342, 345, 363, 380, 442, 444, 501, 513, 514, 515, 604, 613], "ζ = 1": [18, 37, 41, 52, 63, 75, 76, 85, 112, 119, 126, 154, 160, 173, 180, 186, 194, 195, 219, 256, 271, 272, 285, 289, 294, 304, 425, 434, 442, 494, 495, 501, 504, 505, 602, 621]}, "(0, 0, ζ)": {"ζ = 0": [0, 0, 0, 44, 63, 74, 77, 85, 103, 104, 136, 150, 171, 173, 191, 192, 198, 207, 221, 252, 259, 284, 286, 289, 293, 302, 426, 431, 434, 488, 504, 505, 509, 511, 564, 602], "ζ = 1/4*": [33, 46, 46, 47, 77, 87, 91, 93, 103, 118, 136, 145, 162, 168, 176, 197, 207, 211, 224, 257, 260, 278, 278, 284, 309, 321, 401, 409, 432, 462, 509, 511, 511, 518, 585, 611], "ζ = 1/2": [48, 48, 58, 58, 80, 80, 105, 105, 130, 130, 143, 143, 160, 160, 172, 172, 223, 223, 235, 235, 268, 268, 279, 279, 349, 349, 364, 364, 442, 442, 511, 511, 516, 516, 611, 611]}}, "density_of_states": {"bin_width_cm-1": 40, "percent_of_modes": [3, 11, 11, 10, 11, 8, 7, 9, 2, 2, 4, 5, 10, 1, 3, 3]}, "mean_frequency_cm-1": 259, "mean_frequency_by_element_cm-1": {"In": 67, "Cr": 333, "F": 289}, "debye_temperature_of_the_mean_frequency_K": 497, "widest_gap_cm-1": 0, "zero_point_energy_meV_per_atom": 48.2, "vibrational_free_energy_meV_per_atom": {"50 K": 48, "100 K": 44, "200 K": 29, "298 K": 4, "600 K": -111, "1000 K": -320}, "vibrational_entropy_J_per_K_mol_atoms": {"50 K": 3.6, "100 K": 9.6, "200 K": 20.0, "298 K": 27.9, "600 K": 43.9, "1000 K": 56.2}, "isochoric_heat_capacity_J_per_K_mol_atoms": {"50 K": 5.8, "100 K": 11.6, "200 K": 18.3, "298 K": 21.2, "600 K": 23.9, "1000 K": 24.5}, "isochoric_specific_heat_at_298_K_J_per_g_K": 0.525, "mean_on_site_force_constant_N_per_m": {"In": 39, "Cr": 420, "F": 120}, "rms_displacement_along_one_axis_at_298_K_Å": {"In": 0.164, "Cr": 0.082, "F": 0.119}, "rms_displacement_along_one_axis_at_0_K_Å": {"In": 0.052, "Cr": 0.039, "F": 0.065}, "rms_displacement_by_axis_at_298_K_Å": {"In": {"a": 0.16, "b": 0.136, "c": 0.198}, "Cr": {"a": 0.096, "b": 0.071, "c": 0.074}, "F": {"a": 0.123, "b": 0.116, "c": 0.118}}}, "ground_state": {"method": "r²SCAN+U", "program": "dft", "energy_above_hull_meV_per_atom": 0, "magnetic_order": "antiferromagnetic"}, "notes_on_the_results": {"notes": ["The zone's boundary is listed only where a wave doubles the cell. The softest mode there has 99% of its kinetic energy on In, and moves the atoms mostly along c. In moves furthest.", "The spectrum has no gap wider than 6 cm⁻¹.", "The forces are those of its calculated antiferromagnetic order at 0 K."]}, "run_times": {"this_property": ["r²SCAN+U single point, 91 runs (spin-polarised): from 17 s (12 atoms, 192 k-points) to 59 s (24 atoms, 96 k-points) on 16 vCPUs, summing to 58 min.", "PBEsol+U single point (12 atoms, 60 k-points, spin-polarised): 11 s on 4 vCPUs (AMD EPYC).", "PBEsol+U single point (12 atoms, 256 k-points, spin-polarised): 19 s on 16 vCPUs (AMD EPYC).", "PBEsol+U relaxation, 3 runs (12 atoms, spin-polarised): from 12 s (120 k-points, 2 steps) to 20 s (243 k-points, 2 steps) on 16 vCPUs (AMD EPYC), summing to 46 s.", "PBEsol+U single point with band energies, 5 runs (12 atoms, 243 k-points, spin-polarised): from 13 s (bands at 39 k-points) to 33 s (bands at 424 k-points) on 16 vCPUs (AMD EPYC), summing to 90 s.", "PBEsol+U DFPT permittivity and Born charges with their ground state (12 atoms, 147 k-points, further k-points of its own for the field's response, spin-polarised): 2.2 min on 16 vCPUs (AMD EPYC).", "phonopy, phonon spectrum and thermal properties from given force constants (12 atoms): 6 s on 4 vCPUs (AMD EPYC).", "phonopy, phonon density of states from given force constants (12 atoms): 4 s on 4 vCPUs (AMD EPYC).", "phonopy, phonon dispersion from given force constants (12 atoms): 2 s on 4 vCPUs (AMD EPYC).", "Together these used 17 vCPU-hours."]}}